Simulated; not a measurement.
{"material": "amorphous As₂Te₃", "nominal_atomic_percent": {"As": 40.0, "Te": 60.0}, "how_its_cells_were_made": "A learned potential (a NEP) cooled 6 melts of about 100 atoms (starting temperature 1200 K) at 0.7 K/ps, under 0.3 GPa, and another, PET-MAD, annealed them. VASP, in r²SCAN+rVV10 without spin, then relaxed each glass's atoms and volume at 0 K. The melts were cooled under a load, which was chosen to bring six trial glasses near their measured densities. So fast a quench leaves more disorder than a real glass has, and the composition may really crystallise or unmix.", "cell": "Number 1 of 6. One cell's values scatter about the glass's.", "atoms_in_the_cell": {"As": 40, "Te": 60}, "structure": {"method": "A learned potential's quench, last relaxed in r²SCAN+rVV10 by our DFT code.", "cubic_cell_side_angstrom": 14.798, "positions_angstrom": {"As": [[8.56, 0.12, 13.14], [6.99, 11.75, 14.32], [0.65, 7.19, 12.0], [10.82, 2.56, 0.63], [9.98, 12.63, 6.44], [2.52, 8.7, 14.15], [4.43, 9.43, 2.78], [9.58, 13.63, 9.98], [14.05, 0.47, 2.85], [14.13, 0.25, 13.11], [3.27, 5.02, 13.98], [4.28, 7.08, 0.21], [1.68, 10.09, 8.1], [12.56, 5.21, 2.19], [10.58, 0.32, 11.7], [8.5, 2.09, 14.68], [7.93, 11.99, 12.03], [11.95, 6.36, 10.03], [5.92, 11.26, 10.75], [7.34, 9.46, 0.54], [5.27, 1.36, 5.11], [11.09, 11.67, 10.03], [9.26, 5.56, 4.23], [1.77, 1.1, 5.12], [11.1, 5.11, 8.02], [5.76, 1.23, 7.55], [0.52, 13.24, 1.98], [0.89, 13.1, 13.46], [11.55, 12.58, 2.64], [3.65, 14.27, 4.91], [5.33, 2.98, 11.36], [7.5, 6.78, 2.92], [12.99, 8.38, 8.88], [3.38, 3.01, 5.44], [0.16, 0.42, 10.78], [7.15, 4.76, 8.18], [0.88, 7.92, 1.02], [13.83, 9.81, 5.36], [11.93, 0.0, 1.62], [13.97, 2.11, 7.39]], "Te": [[12.73, 13.09, 4.95], [6.74, 5.17, 10.79], [3.21, 10.25, 4.96], [14.09, 11.23, 7.59], [0.2, 4.56, 7.48], [2.87, 6.67, 2.4], [12.81, 7.77, 2.82], [4.28, 13.95, 8.34], [7.78, 3.5, 4.86], [2.82, 10.69, 1.08], [10.33, 8.88, 3.46], [11.34, 14.23, 8.05], [2.81, 2.41, 2.15], [1.97, 2.0, 11.87], [3.72, 14.57, 2.28], [12.44, 3.77, 4.39], [8.07, 0.37, 1.89], [0.1, 5.82, 14.42], [3.12, 14.29, 12.64], [12.05, 13.37, 13.03], [9.95, 10.36, 12.1], [6.97, 0.89, 11.11], [4.7, 8.9, 8.07], [9.65, 3.13, 9.09], [0.65, 12.43, 4.47], [0.28, 2.17, 1.08], [9.61, 7.2, 12.11], [9.87, 9.91, 0.88], [4.68, 5.93, 7.7], [5.56, 3.58, 13.92], [13.04, 1.95, 9.86], [1.18, 0.42, 7.6], [5.77, 4.89, 2.48], [5.98, 11.68, 2.94], [9.62, 2.04, 6.48], [5.97, 8.67, 10.55], [7.65, 10.3, 4.73], [6.31, 7.9, 5.02], [2.46, 11.54, 10.15], [8.93, 6.66, 7.62], [14.2, 5.1, 10.79], [12.67, 7.59, 6.38], [7.23, 7.42, 13.68], [3.7, 2.99, 8.06], [4.68, 11.26, 13.11], [10.01, 5.12, 1.61], [7.62, 13.92, 6.0], [5.98, 11.99, 7.13], [0.79, 7.8, 9.12], [13.27, 9.06, 12.63], [12.16, 6.72, 13.72], [9.41, 4.3, 12.05], [14.75, 11.78, 11.31], [3.06, 5.67, 11.48], [9.59, 10.63, 8.09], [1.25, 8.32, 5.28], [11.93, 3.4, 13.27], [0.37, 4.27, 4.69], [10.25, 1.06, 3.41], [13.44, 11.47, 1.27]]}}, "density": {"method": "The volume that VASP's r²SCAN+rVV10 gave after the learned potential's quench.", "known_error": "It was about 4% under the measured density in 32 chalcogenide glasses and films.", "g_per_cm3": 5.46}, "thermal_conductivity": {"method": "Calculated by the harmonic theory of Allen and Feldman, in r²SCAN+rVV10 without spin, by our plane-wave PAW DFT code. That relaxed the cell's atoms again at its volume, to 0.003 eV/Å, and found its force constants by perturbation theory, at 300 eV and Γ. They were interpolated to 4×4×4 wavevectors, with the long-ranged forces of the Born charges. A mode's diffusivity sums its couplings to the others by the heat flux, and we gave that sum's delta function a Gaussian's standard deviation of 0.3 meV, which is four spacings of the lower half of the modes. The modes have Bose–Einstein statistics, and the structure is frozen at every temperature. Anharmonicity, the long free paths of sound waves, any electrons' heat and a film's interfaces are left out.", "known_error": "It usually reads low, and it failed its check on changes. For about 35 chalcogenide glasses and films at room temperature, it gave a median of about 0.75 of the measured value, and 0.6 to 1.15 for eight in ten. Most bulk selenides read about 0.7, as did Ge₂Sb₂Te₅, the best-measured film, while one laboratory's films and two Te-rich glasses mostly read high. It followed the changes among bulk Ge–Ga–Se glasses, but among like tellurides it did worse than assuming none. Other temperatures are unchecked, and many such glasses soften or crystallise below 600 K.", "at_300_k_w_per_m_k": 0.134, "along_x_y_and_z_at_300_k_w_per_m_k": [0.139, 0.131, 0.133], "by_temperature_w_per_m_k": {"100 K": 0.126, "150 K": 0.131, "200 K": 0.133, "250 K": 0.134, "300 K": 0.134, "400 K": 0.135, "500 K": 0.135, "600 K": 0.135}}, "dielectric_response": {"method": "Perturbation theory in r²SCAN+rVV10 by our DFT code, on one shifted k-point, with the ions' part from the harmonic modes at Γ. One soft mode can dominate that part in a cell.", "known_error": "These weren't checked against measurements, and defect levels in a quenched cell's gap can inflate them. In 99 chalcogenide cells the electronic constant was a median 6% above that of a method in VASP, and the static one 9%. In this cell, the program warned that the k-points may be too few for this response.", "electronic_dielectric_constant": 18.7, "static_dielectric_constant": 38.2, "mean_born_charges_e": {"As": 1.04, "Te": -0.69}}, "run_times": ["r²SCAN+rVV10 relaxation, perturbation theory with a field and Allen–Feldman sums in our DFT code (100 atoms): 3,216 s on 16 vCPUs (AMD EPYC)."]}